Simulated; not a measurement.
{"formula": "CsBC3ClF9", "space_group": "P2_13", "property": "vacancy", "of": {"defect": "C vacancy", "charge": 0}, "method": {"name": "r²SCAN supercell, relaxed in a fixed cell", "program": "dft", "known_error": "In 25 pure metals the vacancy's energy was 0.3 eV from the measured one on average and up to 1.1 eV off, and five vacancies other than O's in compounds with a gap were 0.2 to 1.1 eV too low; no alloy or metallic compound was checked, and of magnetic compounds only two oxides, whose O vacancies were 0.3 and 0.9 eV too high."}, "notes": ["Only the neutral defect was calculated, though in a crystal with a gap a charged one may cost less.", "The remaining notes are on the crystal's structure and ground state.", "The gap of a halide in r²SCAN is typically 25 to 35% too narrow, by our tests."], "caution": "Some of these results are doubtful; see the notes after them.", "structure": {"cell": {"a": 9.706}, "sites": [["Cs", "4a", 0.0551, 0.0551, 0.0551], ["B", "4a", 0.508, 0.508, 0.508], ["C", "12b", 0.0097, 0.9289, 0.6473], ["Cl", "4a", 0.6198, 0.6198, 0.6198], ["F", "12b", 0.0131, 0.7418, 0.9497], ["F", "12b", 0.0582, 0.3065, 0.8432], ["F", "12b", 0.0961, 0.1969, 0.3614]], "relaxed_in": "r²SCAN", "starting_structure": "a measured one from the Crystallography Open Database"}, "values": {"formation_energy_with_its_atom_put_in_its_element_eV": null, "element_as": null, "change_of_net_moment_muB": null}, "ground_state": {"method": "r²SCAN", "program": "dft", "energy_above_hull_meV_per_atom": 345, "magnetic_order": "none"}, "notes_on_the_results": {"notes": ["Those differ slightly, which adds to the error of any difference between the runs, and can by itself fail a check.", "Its energy isn't settled. Of the 89 atoms over 5.1 Å away, it moves 2 by more than the 0.5 Å that is allowed. The largest such move is F's 0.66 Å, so the supercell may be too small for it, or the crystal unstable. In a supercell of 120 atoms that repeats every 13.7 Å, the calculation gave 2.83 eV for the vacancy, against graphite (space group P6_3/mmc). A lone vacancy's energy in this crystal may be very different, so nothing here counts as a value. A learned potential (PET-OMat) gave DFT its first guess. Six further starting structures for DFT had a new bond between two of the vacancy's anions, or one anion moved into the empty site. Those gave no clearly lower form."]}, "run_times": {"this_property": ["The learned potential PET-OMat, relaxations of a supercell with a vacancy (119 atoms, 1 defect position): 10 min on 16 vCPUs (AMD EPYC).", "r²SCAN relaxation in a fixed cell, 12 runs (4 k-points): from 51 s (120 atoms, 8 steps) to 4.5 min (119 atoms, 38 steps) on 16 vCPUs (AMD EPYC), summing to 27 min.", "r²SCAN single point, 18 runs (119 atoms, spin-polarised): from 36 s to 83 s (both of those: 4 k-points) on 16 vCPUs (AMD EPYC), summing to 16 min.", "r²SCAN single point, 2 runs (60 atoms): 23 s (2×2×2 k-mesh) and 24 s (16 k-points) on 4 vCPUs (AMD EPYC).", "r²SCAN relaxation in a fixed cell (119 atoms, 4 k-points, spin-polarised, 2 steps): 9.4 min on 16 vCPUs (AMD EPYC).", "r²SCAN single point (119 atoms, 4 k-points, spin-polarised): 2.6 min on 16 vCPUs (AMD EPYC).", "Together these used 17 vCPU-hours.", "Its runs, timed or not, include those on the perfect crystal, but not any shared ones behind its element's energy."]}}